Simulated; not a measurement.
{"formula": "Ag2BeSnTe4", "space_group": "I-42m", "property": "Seebeck coefficient against doping and temperature", "of": {"carriers": "electrons"}, "method": {"name": "Boltzmann equation at a constant relaxation time, on HSE06's bands with spin–orbit coupling, as our own script fitted them to its levels and r²SCAN's", "program": "The DFT code and BoltzTraP2 26.3.1", "known_error": "In our tests on five undoped semimetals at 300 K, it had the wrong sign in two, and missed the measured coefficients by 8 to 79 μV/K, while it gave another, Fe₂VAl, a false gap of about 1 eV. In later tests with the DFT code on ScAs and WSi₂, whose bands overlap by over 1 eV, it had the right signs, and missed their small coefficients by up to 7 μV/K. Our only test on a doped crystal whose bands overlap by over 0.1 eV in r²SCAN was Cu₃SbSe₄, which is really a semiconductor, and there it missed measured coefficients by up to 370 μV/K."}, "notes": ["BoltzTraP2 interpolated the bands from 204 k-points that symmetry leaves distinct, and misses further points near the edges by about 2 meV.", "The undoped values hang on the gap, and the coefficient above all on the assumption that electrons and holes have the same relaxation time.", "Each mass is that of one parabolic band with as many electrons and the same conductivity or Seebeck coefficient. Those are of the electrons alone, and count the undoped crystal's own among them.", "While one sign of carrier conducts, the coefficient depends on how the relaxation time changes with energy, and not on its length. The second set of values has scattering in proportion to the density of states, which in doped crystals missed measurements by more, nearly always falling short, and sometimes had the wrong sign.", "The highest power factor is sought among the dopings of 10¹⁷ to 10²¹ per cm³ that give the coefficient the carriers' own sign, and leave the Fermi level within 0.5 eV of the gap.", "Doping only moves the Fermi level in the static crystal's bands, which is crude at 10²¹ per cm³. Phonon drag and polarons are left out, and whether the crystal can be so doped or so heated isn't calculated.", "The remaining notes are on the crystal's structure and ground state.", "r²SCAN+rVV10 puts Cu's and Ag's filled d levels too high, so such a compound's gap is typically 0.6 to 1.1 eV too narrow, and can close."], "caution": "Some of these results are doubtful; see the notes after them.", "structure": {"cell": {"a": 6.051, "c": 13.025}, "sites": [["Ag", "4d", 0, 0.5, 0.25], ["Be", "2a", 0, 0, 0], ["Sn", "2b", 0, 0, 0.5], ["Te", "8i", 0.226, 0.226, 0.1182]], "relaxed_in": "r²SCAN+rVV10", "starting_structure": "a calculated one, made by putting other elements into a structure from the Materials Project or the Crystallography Open Database and relaxing it with the learned potential PET-OMat"}, "values": {"seebeck_coefficient_microvolt_per_K": null}, "ground_state": {"method": "r²SCAN+rVV10", "program": "dft", "energy_above_hull_meV_per_atom": 59, "magnetic_order": "none"}, "notes_on_the_results": {"notes": ["The fit to HSE06's levels misses by more than our check allows. So the figures are only a guide, and aren't counted as this crystal's values.", "The bands are r²SCAN's, corrected by a fit to HSE06's own levels at 62 k-points. Near the edges the fit misses a point that is left out of it by about 77 meV, on average.", "The bands have a gap of 0.13 eV, against an overlap of 0.19 eV in r²SCAN with spin–orbit coupling. A narrow gap or an overlap can change much with the method, and these results with it. HSE06 was made self-consistent on a thin k-mesh, which can widen a narrow gap by about 0.05 eV.", "Within 0.3 eV of their bottom, the conduction bands have minima at the zone-boundary point k = (0.5, 0.5, 0) (2 valleys) and at Γ (one valley, 0.05 eV higher). Here k is in the reciprocal axes of the conventional cell. Near the valence band's top the fit misses one of HSE06's own levels by 63 meV. Near the conduction band's bottom the fit misses one of HSE06's own levels by 46 meV, so a valley there may be only the fit's, and the electrons' masses and coefficients may be well off. Valleys with a barrier of under 15 meV between them count as one.", "If the real crystal has a gap, even HSE06 may leave it too narrow or closed, since the structure was relaxed without one, which can move the bonds that set it.", "The undoped crystal's own electrons and holes change the coefficient by 10 μV/K or more up to 10¹⁸ per cm³ at 300 K, up to 10¹⁹ at 600 K and up to 10²⁰ at 900 K, and the second set's often at heavier doping and lower temperature too. Those values hang on the gap, and on giving electrons and holes the same relaxation time.", "The values without an axis are for grains of all orientations side by side. It can conduct under 5% as well along c as it does at best, so the coefficient there is of little use, and a few carriers of the other sign can set it."]}, "run_times": {"this_property": ["r²SCAN single point, 2 runs (8 atoms): 9 s (36 k-points) and 18 s (392 k-points) on 4 vCPUs (AMD EPYC).", "r²SCAN single point with band energies, 2 runs (8 atoms, 200 k-points): 16 s (bands at 11 k-points) and 27 s (bands at 99 k-points) on 4 vCPUs (AMD EPYC).", "r²SCAN single point with band energies (8 atoms, 200 k-points, bands at 278 k-points): 23 s on 16 vCPUs (AMD EPYC).", "r²SCAN+SOC single point with band energies, 8 runs (8 atoms, 245 k-points): from 20 s (bands at 5 k-points) to 85 s (bands at 125 k-points) on 16 vCPUs (AMD EPYC), summing to 6.3 min.", "Gaussian-process model of a hybrid's correction to the bands, 5 runs: 1 to 4 s each on 4 vCPUs, summing to 13 s.", "HSE06+SOC single point with band energies, 4 runs (8 atoms, 16 k-points, light settings): from 7.8 min to 9.6 min (both of those: bands at 13 k-points) on 16 vCPUs (AMD EPYC), summing to 35 min.", "BoltzTraP2, band interpolation and Boltzmann transport (8 atoms, 8 bands, 204 irreducible k-points): 7 s on 4 vCPUs (Intel Xeon).", "BoltzTraP2, band interpolation and search for valleys (8 atoms, 8 bands, 204 irreducible k-points): 8 s on 4 vCPUs (Intel Xeon).", "Together these used 11 vCPU-hours."]}}